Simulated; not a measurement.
{"formula": "Mg3Rh2PtIn3", "space_group": "P-62m", "property": "plasma frequency and Fermi velocity", "method": {"name": "r²SCAN", "program": "The DFT code and BoltzTraP2 26.3.1", "known_error": "In our tests on 28 metals, its plasma frequencies missed the measured ones by 13% in the median and were mostly too high, most of all in the magnets Fe and FeSn, at 1.7 and 2.6 times the measured."}, "notes": ["BoltzTraP2 interpolated the bands from 285 irreducible k-points. The sums over the Fermi surface are at 300 K, without spin–orbit coupling. The plasma frequency is Drude's, unscreened. All electrons are taken to have one mean free path λ, which isn't calculated. Correlations that make electrons heavier are left out."], "values": {"plasma_frequency_eV": 4.51, "rms_fermi_velocity_1e5_m_per_s": 5.88, "resistivity_times_mean_free_path_1e-16_ohm_m2": 15.1, "lowest_plasma_frequency_eV": 3.88, "highest_plasma_frequency_eV": 4.79, "resistivity_times_mean_free_path_along_best_axis_1e-16_ohm_m2": 14.0, "resistivity_times_mean_free_path_along_worst_axis_1e-16_ohm_m2": 17.7}, "structure": {"cell": {"a": 7.589, "c": 3.19}, "sites": [["Mg", "3f", 0.2786, 0, 0], ["Rh", "2c", "1/3", "2/3", 0], ["Pt", "1b", 0, 0, 0.5], ["In", "3g", 0.6152, 0, 0.5]], "relaxed_in": "r²SCAN", "starting_structure": "a calculated one from the Alexandria database"}, "ground_state": {"method": "r²SCAN", "program": "dft", "energy_above_hull_meV_per_atom": 64, "magnetic_order": "none"}, "notes_on_the_results": {"notes": ["The plasma frequency is 4.79 eV in the ab plane and 3.88 along c, with a root mean square of 4.51. On their own k-mesh, these sums have 0.40 states per eV and atom at the Fermi level.", "The resistivity times λ is 14.0 × 10⁻¹⁶ Ω m² in the ab plane and 17.7 along c, with a harmonic mean of 15.1."]}, "run_times": {"this_property": ["r²SCAN single point with band energies, 2 runs (9 atoms, 324 k-points): 23 s (bands at 56 k-points) and 33 s (bands at 132 k-points) on 4 vCPUs (AMD EPYC).", "r²SCAN single point with band energies, 3 runs (9 atoms, 324 k-points): from 14 s (bands at 285 k-points) to 21 s (bands at 320 k-points) on 16 vCPUs (AMD EPYC), summing to 54 s.", "BoltzTraP2, band interpolation and Boltzmann transport, 3 runs (9 atoms, 6 bands): from 5 s (56 irreducible k-points) to 7 s (285 irreducible k-points) on 4 vCPUs (Intel Xeon), summing to 19 s.", "Together these used 19 vCPU-minutes."]}}